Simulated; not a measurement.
{"formula": "Sc6Cu2Au", "space_group": "Immm", "property": "orbital make-up of the electronic states", "method": {"name": "r²SCAN, with Löwdin's projections of the states", "program": "our DFT code", "known_error": "In our tests on 61 crystals, our DFT code and VASP agreed within 0.05 eV on a centre and 1 point on a share nine times in ten, but another choice of orbitals often changes a share by 10 to 60% of itself, and typically moves a centre by 0.1 eV, or by 0.3 for an early metal's d and 0.7 for a metal's p."}, "notes": ["Our DFT code projects the states on free atoms' orbitals, made orthogonal by Löwdin's method, and our own script averages over energy, so counts and shares are approximate.", "A shell's centre is the mean energy of the middle 80% of its filled states, over all its element's atoms, and its marks are the means around their 10% and 90% points. Its count includes its share of the bonds, so a formally empty shell has one too.", "Energies are from the Fermi level, and states are counted down to −12 eV, or −17 for Sc 3d. A shell may have gaps between its marks, so its centre is a mean and needn't be a level. Weight in a distant band can pull a mark far out, and the centre too.", "Densities of states are of both spins, and are converged to about 5%, except beside narrow peaks and in dips. Those at the Fermi level are averaged over about 0.1 eV, so beside a steep edge they take in its tail.", "The rest of the states lies in shells that aren't named, such as most elements' outer s, or in no orbital, as between the atoms. Most metals' empty p shells aren't projected on, so their neighbours' counts and shares take in part of that weight.", "The d shell of Sc is wide enough to take in part of the neighbours' states, so its weight in the filled states and at the Fermi level can be too high.", "These states are calculated without spin–orbit coupling, which would split Au 5d."], "caution": "The crystal's structure or ground state is in some doubt; see the notes after the results.", "values": {"filled_shells": {"Sc 3d": {"electrons_per_atom": 1.9, "centre_eV": -1.3, "lower_mark_eV": -4.2, "upper_mark_eV": -0.2}, "Cu 3d": {"electrons_per_atom": 9.7, "centre_eV": -3.61, "lower_mark_eV": -4.1, "upper_mark_eV": -3.0}, "Au 5d": {"electrons_per_atom": 9.5, "centre_eV": -5.14, "lower_mark_eV": -5.5, "upper_mark_eV": -4.6}}, "states_at_the_fermi_level_per_eV_per_atom": 0.79, "mean_states_per_eV_per_atom_in_ranges_from_the_fermi_level": {"−1.5 to 0 eV": 0.79, "−0.3 to 0 eV": 0.99, "0 to 0.3 eV": 0.71, "0 to 1.5 eV": 1.29}, "shares_at_the_fermi_level_percent": {"Sc 3d": 72, "Cu 3d": 2, "Au 5d": 1, "the rest": 25}, "states_at_the_fermi_level_per_eV_per_atom_of_its_element": {"Sc 3d": 0.85, "Cu 3d": 0.074, "Au 5d": 0.08}}, "structure": {"cell": {"a": 8.867, "b": 8.983, "c": 9.107}, "sites": [["Sc", "8l", 0, 0.2158, 0.1747], ["Sc", "8m", 0.299, 0, 0.2427], ["Sc", "8n", 0.3164, 0.2764, 0], ["Cu", "4e", 0.1386, 0, 0], ["Cu", "4i", 0, 0, 0.3714], ["Au", "2b", 0, 0.5, 0.5], ["Au", "2d", 0.5, 0, 0.5]], "relaxed_in": "r²SCAN", "starting_structure": "a calculated one from the Alexandria database"}, "ground_state": {"method": "r²SCAN", "program": "our DFT code", "energy_above_hull_meV_per_atom": 51, "magnetic_order": "ferromagnetic", "kind_of_order_is_decided_in_this_method": false}, "notes_on_the_results": {"notes": ["Within 1.5 eV of the Fermi level the density of states, per eV and atom and averaged over about 0.1 eV, is highest (1.88) at +1.10 eV. Within 1.5 eV of the Fermi level it is lowest (0.35) at the lower end of that range.", "The remaining notes are on the crystal's structure and ground state.", "The magnetic order is undecided, since the lowest states are too close to rank with confidence. DFT often gives a metal weak moments that the real one lacks, so this one's may not be real."]}, "run_times": {"this_property": ["Our DFT code, r²SCAN single point with density of states (18 atoms, 6×6×6 k-mesh, 11×11×11 k-mesh for the density of states, spin-polarised): 2.5 min on 16 vCPUs (AMD EPYC)."]}}